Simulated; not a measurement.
{"material": "amorphous Al₅₀Hf₅₀ oxynitride with 14% N", "family": "amorphous high-κ oxides", "design": {"base": "Hf", "second": "Al", "second_percent": 50, "third": null, "third_percent": 0, "fourth": null, "fourth_percent": 0, "nitrogen": 14}, "nominal_atomic_percent": {"Al": 18.97, "Hf": 18.97, "N": 8.69, "O": 53.37}, "method": "One cell of this glass, which learned potentials quenched from the melt and DFT then relaxed. One cell's values scatter about the glass's. Springs kept the hot anions from pairing. So fast a quench leaves more disorder than a real glass has, and the composition may really crystallise or unmix. VASP then calculated the cells in r²SCAN+rVV10 at one k-point, without spin. A cell counts as relaxed if no force is over 0.15 eV/Å. A learned potential proposes how the ions follow a strain or a field, and directions in which it slides are pinned. That can leave one cell's modulus a fifth too high. The moduli are Voigt's averages, an upper bound. Neighbours are counted within 1.32 times the cation's usual distance to its three nearest anions, and their means are over the cations. The mean bond length averages each kind of bond's median. The formation energy is from the elements' crystals and molecules, whose runs had their own cutoff and k-meshes, with no correction. The electrons' responses are plain r²SCAN's. The spectrum is of independent electrons on a finer mesh, with the empty bands raised by HSE06's shift. Tauc's line is fitted where α is 30,000 to 200,000 per cm, and no gap is given where it ends well below the cells' lowest transitions. The index is at 633 nm, from ε∞ in a finite field, with that spectrum's dispersion.", "check_against_measurements": {"summary": "Against measurements on dense films and bulk glasses of oxides and oxynitrides, this method's mean error, and its root-mean-square error in a change, were: density 1% low and 5% (45 cases); Young's modulus 18% low and 21% (29 cases); index 1% high and 3% (34 cases); dielectric constant κ 3% low and 37% (76 cases); Tauc gap 13% low and 23% (31 cases, and 1 with no value). Over amorphous materials of all sorts, they were 1% high and 2% for 50 bond lengths, and 1% high and 13% for 53 coordination numbers. No formation energy or thermal conductivity was compared.", "properties": {"density": {"bar": "met", "least_change_taken_as_resolved": "12%"}, "Young's modulus": {"bar": "missed, with an error in a change of 21% (23% among films), against a bar of 11% and 64% for predicting no change", "least_change_taken_as_resolved": "26%"}, "refractive index": {"bar": "missed, with an error in a change of 4.1% among films, against a bar of 3.5% and 19% for predicting no change", "least_change_taken_as_resolved": "7%"}, "dielectric constant κ": {"bar": "missed, with an error in a change of 37% (45% among films), against a bar of 15% and 90% for predicting no change", "least_change_taken_as_resolved": "57%"}, "Tauc gap": {"bar": "missed, with an error in a change of 23%, against a bar of 9% and 39% for predicting no change", "least_change_taken_as_resolved": "26%"}, "mean bond length": {"bar": "missed, with an error in a change of 2.7% among films, against a bar of 2% and 22% for predicting no change", "least_change_taken_as_resolved": "4%"}, "mean coordination number": {"bar": "missed, with an error in a change of 13% (15% among films), against a bar of 10% and 69% for predicting no change", "least_change_taken_as_resolved": "17%"}}}, "atoms_in_the_cell": {"Al": 19, "Hf": 19, "N": 9, "O": 53}, "density_g_per_cm3": 7.31, "youngs_modulus_gpa": 182.823, "mean_coordination": 5.526, "mean_bond_length_angstrom": 1.997, "formation_energy_ev_per_atom": -3.188, "bulk_modulus_gpa": 150.262, "shear_modulus_gpa": 70.468, "failures": [], "structure_from_the_learned_potential": {"cubic_cell_side_angstrom": 10.354, "positions_angstrom": {"Al": [[8.554, 2.874, 0.851], [4.229, 0.395, 9.296], [7.762, 0.952, 5.629], [1.475, 0.882, 8.526], [4.036, 2.826, 3.393], [3.06, 1.047, 1.434], [10.147, 2.1, 6.557], [7.905, 0.172, 2.351], [8.949, 5.69, 9.352], [10.164, 0.307, 0.081], [6.337, 6.861, 4.232], [5.911, 2.199, 1.187], [0.839, 7.049, 5.84], [2.39, 4.477, 1.639], [7.376, 3.033, 3.704], [3.034, 7.848, 7.994], [0.579, 3.694, 9.347], [8.401, 8.447, 5.005], [7.244, 9.777, 9.521]], "Hf": [[6.232, 6.531, 8.831], [0.529, 9.123, 2.7], [2.082, 10.018, 5.648], [3.668, 7.975, 0.849], [9.823, 9.177, 7.722], [4.877, 2.082, 5.983], [5.092, 9.857, 3.738], [1.685, 4.15, 5.786], [4.472, 5.432, 6.138], [7.926, 7.543, 1.774], [7.353, 3.182, 8.289], [0.569, 7.418, 0.034], [5.448, 5.326, 1.299], [2.788, 6.774, 3.518], [8.331, 5.591, 5.934], [9.897, 5.279, 3.176], [0.492, 2.007, 2.976], [5.534, 9.098, 6.943], [3.854, 3.474, 8.971]], "N": [[7.781, 5.29, 7.932], [5.431, 3.229, 7.525], [0.656, 0.506, 6.954], [9.764, 6.642, 1.712], [3.577, 5.935, 1.692], [5.994, 0.375, 5.645], [4.631, 6.965, 7.5], [1.545, 5.093, 3.243], [8.332, 2.288, 6.76]], "O": [[4.577, 6.488, 4.371], [8.465, 4.216, 4.38], [4.757, 3.527, 1.955], [0.064, 5.425, 5.54], [9.873, 3.544, 2.025], [3.026, 4.416, 7.404], [2.234, 3.928, 10.254], [1.553, 8.217, 7.013], [5.402, 7.279, 0.216], [9.054, 3.77, 9.726], [3.737, 9.466, 8.044], [0.508, 2.678, 4.931], [0.654, 3.388, 7.491], [6.236, 0.796, 2.289], [1.302, 0.523, 1.617], [3.849, 8.574, 2.792], [0.959, 0.251, 4.06], [6.665, 6.111, 2.609], [6.396, 5.379, 5.462], [6.515, 8.515, 3.297], [9.928, 9.076, 0.922], [3.851, 1.032, 3.062], [3.081, 1.585, 8.549], [8.421, 6.817, 4.151], [8.887, 9.231, 3.303], [8.835, 0.016, 9.082], [1.214, 8.03, 4.366], [7.224, 3.342, 1.961], [5.717, 2.778, 4.273], [3.959, 9.109, 5.375], [6.784, 7.916, 5.721], [5.881, 0.216, 8.698], [6.933, 8.372, 8.412], [0.954, 9.686, 9.292], [7.405, 9.352, 0.879], [8.227, 1.434, 3.918], [9.491, 7.56, 8.98], [3.087, 1.313, 5.835], [3.55, 9.963, 0.404], [8.647, 9.866, 6.065], [4.39, 1.843, 0.23], [9.494, 7.585, 6.275], [9.158, 1.197, 1.443], [5.331, 4.713, 9.718], [2.349, 2.743, 2.333], [0.368, 5.508, 9.526], [7.109, 2.213, 10.16], [2.452, 6.124, 5.628], [2.513, 7.375, 9.596], [1.767, 7.856, 1.744], [3.551, 3.687, 4.913], [7.621, 6.228, 0.117], [0.533, 1.859, 9.691]]}}, "structure_relaxed_by_dft": {"cubic_cell_side_angstrom": 10.348, "positions_angstrom": {"Al": [[8.547, 2.875, 0.854], [4.219, 0.393, 9.287], [7.756, 0.963, 5.62], [1.473, 0.867, 8.525], [4.026, 2.812, 3.39], [3.04, 1.05, 1.424], [10.144, 2.103, 6.55], [7.892, 0.175, 2.355], [8.946, 5.692, 9.355], [10.152, 0.297, 0.091], [6.326, 6.863, 4.241], [5.895, 2.198, 1.182], [0.839, 7.045, 5.832], [2.413, 4.472, 1.647], [7.373, 3.048, 3.693], [3.034, 7.832, 7.986], [0.577, 3.688, 9.345], [8.379, 8.456, 4.986], [7.232, 9.78, 9.526]], "Hf": [[6.239, 6.53, 8.823], [0.533, 9.104, 2.691], [2.075, 9.999, 5.642], [3.677, 7.957, 0.844], [9.797, 9.164, 7.714], [4.869, 2.087, 5.977], [5.079, 9.866, 3.74], [1.687, 4.151, 5.777], [4.472, 5.42, 6.133], [7.948, 7.554, 1.798], [7.354, 3.177, 8.291], [0.584, 7.42, 0.021], [5.482, 5.31, 1.291], [2.803, 6.787, 3.524], [8.319, 5.616, 5.933], [9.902, 5.277, 3.185], [0.48, 2.0, 2.974], [5.536, 9.091, 6.944], [3.848, 3.479, 8.971]], "N": [[7.787, 5.286, 7.928], [5.428, 3.247, 7.515], [0.652, 0.496, 6.947], [9.78, 6.651, 1.722], [3.6, 5.933, 1.697], [5.987, 0.37, 5.631], [4.635, 6.96, 7.502], [1.561, 5.082, 3.245], [8.323, 2.296, 6.756]], "O": [[4.579, 6.499, 4.386], [8.454, 4.233, 4.37], [4.742, 3.522, 1.953], [0.061, 5.427, 5.532], [9.859, 3.541, 2.029], [3.016, 4.415, 7.4], [2.232, 3.916, 10.256], [1.546, 8.2, 7.016], [5.409, 7.265, 0.209], [9.048, 3.762, 9.723], [3.728, 9.458, 8.034], [0.506, 2.676, 4.924], [0.654, 3.385, 7.492], [6.231, 0.81, 2.292], [1.279, 0.517, 1.6], [3.865, 8.558, 2.788], [0.97, 0.244, 4.046], [6.647, 6.15, 2.613], [6.392, 5.368, 5.45], [6.54, 8.548, 3.348], [9.903, 9.056, 0.925], [3.842, 1.025, 3.047], [3.078, 1.582, 8.528], [8.425, 6.833, 4.123], [8.891, 9.244, 3.301], [8.829, 0.011, 9.089], [1.214, 8.022, 4.362], [7.207, 3.371, 1.95], [5.722, 2.772, 4.269], [3.959, 9.084, 5.376], [6.8, 7.872, 5.749], [5.869, 0.217, 8.682], [6.943, 8.374, 8.412], [0.942, 9.664, 9.292], [7.384, 9.353, 0.888], [8.228, 1.448, 3.91], [9.481, 7.543, 8.972], [3.084, 1.299, 5.803], [3.537, 9.958, 0.402], [8.62, 9.863, 6.066], [4.384, 1.844, 0.217], [9.486, 7.586, 6.257], [9.139, 1.198, 1.439], [5.333, 4.709, 9.701], [2.335, 2.729, 2.329], [0.369, 5.502, 9.541], [7.102, 2.202, 10.159], [2.449, 6.118, 5.624], [2.522, 7.362, 9.589], [1.78, 7.855, 1.732], [3.555, 3.681, 4.91], [7.62, 6.207, 0.135], [0.532, 1.85, 9.685]]}}, "run_times": ["melt and quench on the learned potential PET-MAD-S 1.6 (with VASP's single points, to correct its pressure), 6 runs (95 to 100 atoms): 3,205 to 7,078 s each on 4 vCPUs (AMD EPYC, Intel Xeon).", "r²SCAN+rVV10 relaxation in VASP, 6 runs (95 to 100 atoms): 270 to 434 s each on 16 vCPUs (AMD EPYC, Intel Xeon).", "r²SCAN response to a field in VASP, 4 runs (98 to 100 atoms): 743 to 1,526 s each on 16 vCPUs (AMD EPYC, Intel Xeon).", "r²SCAN+rVV10 force constants in VASP, 4 runs (98 to 100 atoms): 282 to 608 s each on 16 vCPUs (AMD EPYC, Intel Xeon).", "r²SCAN+rVV10 elastic constants in VASP, 6 runs (95 to 100 atoms): 812 to 1,245 s each on 16 vCPUs (AMD EPYC, Intel Xeon).", "HSE06 levels in VASP, 4 runs (98 to 100 atoms): 133 to 261 s each on 16 vCPUs (AMD EPYC, Intel Xeon).", "r²SCAN optical spectrum in VASP, 4 runs (98 to 100 atoms): 331 to 812 s each on 16 vCPUs (AMD EPYC, Intel Xeon)."]}